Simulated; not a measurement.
{"formula": "Zr3Ga2", "space_group": "P4/mbm", "property": "Bader charges", "method": {"name": "r²SCAN, with Bader's analysis of the density", "program": "our DFT code", "known_error": "In our tests on over 100 crystals, our DFT code's and VASP's mean charges of an element differed by 0.01 e in the median, and by about 0.3 e at most, in perchlorates, where our DFT code's match a calculation with all the electrons."}, "notes": ["Sites are numbered by element in the order of the structure's list, and are given only where an element's atoms differ by 0.05 e or more.", "A Bader charge is not an oxidation state: in a salt it's usually smaller, and in an alloy it also counts how the atoms share the space.", "Our own script averages the atoms' charges, and gives any maximum of the density on a bond between two like atoms of a non-metal or metalloid to those atoms.", "Electrons between the atoms, as in an electride, count as an atom's unless the density has a maximum there.", "The remaining notes are on the crystal's structure and ground state.", "r²SCAN can give a metal moments that are too large, or that the real one lacks, and can choose the wrong order."], "values": {"mean_charges_e": {"Zr": 1.04, "Ga": -1.56}, "charges_of_unlike_sites_e": {"Zr1": 0.81, "Zr2": 1.15}, "mean_basin_volumes_Å3": {"Zr": 18.1, "Ga": 22.9}}, "structure": {"cell": {"a": 7.326, "c": 3.725}, "sites": [["Zr", "2a", 0, 0, 0], ["Zr", "4h", 0.1768, 0.6768, 0.5], ["Ga", "4g", 0.3779, 0.8779, 0]], "relaxed_in": "r²SCAN", "starting_structure": "a measured one from the Crystallography Open Database"}, "ground_state": {"method": "r²SCAN", "program": "our DFT code", "energy_above_hull_meV_per_atom": 0, "magnetic_order": "antiferromagnetic"}, "run_times": {"this_property": ["Our DFT code, r²SCAN single point with Bader charges (20 atoms, 250 k-points, spin-polarised): 36 s on 16 vCPUs (AMD EPYC)."]}}